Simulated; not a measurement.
{"formula": "LiNb6Cl19", "space_group": "Pmma", "property": "point defect", "of": {"defect": "Br on Cl's site", "site": ["Cl", "2f", 0.25, 0.5, 0.5806]}, "method": {"name": "HSE06 supercell at one k-point, with the atoms held where r²SCAN+rVV10 left them after a search in PBEsol, and corrected for its size", "program": "VASP 6.6.1, with our DFT code for the band gap and the permittivities, and pydefect 0.10.1 for the correction"}, "notes": ["VASP then ran HSE06 on one of the defect's structures and on the perfect cell, with the atoms held. Those are the states that were stable in r²SCAN or might become so, and the hybrid hasn't tested any other charge. The valence-band top is the perfect cell's highest level, moved by r²SCAN's step from its k-point to the true top, and the gap of 1.7 eV is HSE06's by our DFT code.", "An electron that might trap itself beside it wasn't sought. Only the nearest neighbours are listed, so longer bonds may be left out."], "caution": "The crystal's structure or ground state is in some doubt; see the notes after the results.", "structure": {"cell": {"a": 28.051, "b": 6.772, "c": 6.411}, "sites": [["Li", "2a", 0, 0, 0], ["Nb", "4j", 0.1893, 0.5, 0.2832], ["Nb", "8l", 0.1057, 0.2879, 0.1561], ["Cl", "2f", 0.25, 0.5, 0.5806], ["Cl", "4i", 0.0557, 0, 0.3099], ["Cl", "4i", 0.1534, 0, 0.0119], ["Cl", "4j", 0.0505, 0.5, 0.3373], ["Cl", "4j", 0.1547, 0.5, 0.9345], ["Cl", "4k", 0.25, 0.2619, 0.1356], ["Cl", "8l", 0.0552, 0.2539, 0.8573], ["Cl", "8l", 0.1507, 0.2456, 0.4795]], "relaxed_in": "r²SCAN+rVV10", "starting_structure": "a measured one from the Crystallography Open Database"}, "values": {"host_band_gap_eV": 1.68, "stable_charges": [0], "transition_levels": []}, "ground_state": {"method": "r²SCAN+rVV10", "program": "our DFT code", "energy_above_hull_meV_per_atom": 0, "magnetic_order": "none"}, "notes_on_the_results": {"notes": ["Charges from +2 to −2 were calculated, in a supercell of 104 atoms whose images lie 9.3 Å apart. There, at one mean-value k-point, away from Γ, VASP relaxed 16 defect structures with PBEsol, and then, with r²SCAN+rVV10, the best at each charge that the defect held. A relaxation stops, often at its first step in the second functional, once it is predicted to gain under 4 meV more in the first or 8 meV in the second, and that gain is counted. One that runs out of steps may have up to 50 meV left. The size correction (after Kumagai and Oba) uses a static permittivity of 4.1 to 7.5 by axis. Of three sites it is on the one that is lowest at a charge of 0, by 0.01 and 0.06 eV in PBEsol. Its other charges were started only there, and on another site its levels may differ. Of the eight sites that Cl has, only three were calculated.", "The defect is neutral at every Fermi level, with no level found in the gap. No positive state was found to be stable in the gap. No negative state was found to be stable in the gap.", "Counting from the valence-band top, the study from r²SCAN+rVV10's energies, in the same gap, has no level in the gap.", "At a charge of 0, it has 2 Nb at 2.70 Å, where Cl had 2 Nb at 2.56 Å.", "The remaining notes are on the crystal's structure and ground state.", "At its size, the gap in r²SCAN+rVV10 is typically 20 to 40% too narrow, by our tests, and can be under half the real one."], "on_the_method": {"known_error": "This sort of defect wasn't checked systematically, but donors' levels deeper than 0.1 eV were 0.3 eV from measured ones on average, and anion vacancies' 0.5 eV."}}, "run_times": {"this_property": ["Our DFT code, r²SCAN single point, 2 runs (52 atoms): 12 s (12 k-points) and 36 s (32 k-points) on 16 vCPUs (AMD EPYC).", "Our DFT code, r²SCAN single point with band energies, 4 runs (52 atoms): from 22 s (25 k-points, bands at 4 k-points) to 43 s (24 k-points, bands at 62 k-points) on 16 vCPUs, summing to 2.3 min.", "Our DFT code, HSE06 single point with band energies (52 atoms, 9 k-points, bands at 2 k-points): 10 min on 32 vCPUs (Intel Xeon).", "Our DFT code, r²SCAN DFPT Γ-point phonons, permittivity and Born charges with their ground state (52 atoms, 24 k-points, further k-points of its own for the field's response): 15 min on 16 vCPUs (Intel Xeon).", "pydefect, finite-size charge corrections, 11 runs: 2 to 5 s each on 4 vCPUs (AMD EPYC), summing to 40 s.", "Its runs, timed or not, include those on the perfect crystal, and the semilocal search for the defect's structures."]}}